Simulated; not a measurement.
{"formula": "PtRhTe4", "space_group": "P2/m", "property": "electric field gradients and quadrupole couplings", "method": {"name": "r²SCAN+rVV10", "program": "dft", "known_error": "These runs use's own PAW data, which differ from the ground state's."}, "notes": ["The gradients are for atoms at rest. Vzz is the tensor's principal value of largest size. A site's number counts its element's sites in the structure's order.", "Spin–orbit coupling is left out, which can move the gradients at and beside Pt and Te. In our tests it moved some heavy elements' by next to nothing, and Bi's in Bi₂Se₃ by over half.", "We haven't compared a gradient at Pt with measurement, so the known error doesn't cover it."], "caution": "Some of these results are doubtful; see the notes after them.", "structure": {"cell": {"a": 5.298, "b": 3.998, "c": 6.935, "beta": 90.03}, "sites": [["Pt", "1a", 0, 0, 0], ["Rh", "1f", 0, 0.5, 0.5], ["Te", "2m", 0.2531, 0, 0.6621], ["Te", "2n", 0.2533, 0.5, 0.172]], "relaxed_in": "r²SCAN+rVV10", "starting_structure": "a calculated one from the Alexandria database"}, "values": {"sites": {"Pt": {"Vzz_1e21_V_per_m2": 7.9, "asymmetry": 0.27, "Vzz_axis": "along a"}, "Rh": {"Vzz_1e21_V_per_m2": 3.36, "asymmetry": 0.31}, "Te1": {"Vzz_1e21_V_per_m2": 15.1, "asymmetry": 0.54}, "Te2": {"Vzz_1e21_V_per_m2": -15.2, "asymmetry": 0.15}}}, "ground_state": {"method": "r²SCAN+rVV10", "program": "dft", "energy_above_hull_meV_per_atom": 2, "magnetic_order": "none"}, "notes_on_the_results": {"notes": ["By Löwdin's projections in the DFT code, Pt's d orbitals hold 8.92 electrons, and dxy + dx²−y² − (dxz + dyz)/2 − dz² is −0.04, with z along the axis of Vzz. These counts move charge from anions to cations, so they compare only between sites with like neighbours, and to about 0.03 electron. A positive imbalance makes Vzz more positive, but uneven p orbitals, which aren't counted, often outweigh it.", "The gradient at Pt is what is left of large parts that cancel.", "At Rh, Te1 and Te2, a coarser mesh of k-points may change the gradient by up to a quarter, or by 0.04 × 10²¹ V/m² where it is small."]}, "run_times": {"this_property": ["r²SCAN+rVV10 single point with electric field gradients (6 atoms, 2,640 k-points): 52 s on 16 vCPUs (Intel Xeon).", "r²SCAN+rVV10 single point with electric field gradients on a coarser k-mesh as a check (6 atoms, 1,260 k-points): 1.7 min on 4 vCPUs (Intel Xeon).", "r²SCAN+rVV10 single point (6 atoms, 600 k-points): 12 s on 16 vCPUs (AMD EPYC).", "Together these used 24 vCPU-minutes."]}}